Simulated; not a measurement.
{"material": "amorphous SiO₂/largely crystalline HfO₂ with an oxide layer of 75% Dy and 25% La", "family": "dipole layers between amorphous silica and largely crystalline hafnia", "design": {"dopant": "La", "codopant": "Dy", "share": 75}, "added_cations_1e14_per_cm2": {"Dy": 5.44, "La": 1.81}, "method": "Learned potentials made this structure. NEP89 quenched the two films, and PET-MAD relaxed them, and then, with every mass set to 25 u, melted the middle of the stack at 5000 K, held it at 3200 K for 4.5 ps, cooled it to 1400 K in 9 ps and then to 100 K, and relaxed it. r²SCAN in our DFT code at 500 eV (PAW, Γ point, dipole correction) then relaxed it for up to 12 steps, towards 0.12 eV/Å. Atoms tagged 0 stayed where the potentials put them, and those tagged 2 moved as one body. The undoped stacks' and crystalline oxides' values were calculated beforehand in our DFT code, with the same PAW files. A threshold shift is the vacuum step of a blank, which is the same stack with a layer of HfO₂, less this stack's. The learned potential is poor for open 4f shells, so it melted Y in place of Dy, and only the DFT relaxation tells the two apart. There Dy is trivalent, with its 4f electrons held in the core, so their levels are left out of the gap.", "check_against_measurements": "This method missed its check: for six elements, differences between mean shifts were 0.32 V off, where 0.25 was allowed and predicting no change gives 0.44. That supports a large change's direction, and not its size. The other quantities are unchecked. Measured with Dy alone, in other stacks: about −0.25 V from a 1 nm cap, of which an unknown share reached the interface (Van Elshocht et al., Journal of Vacuum Science and Technology B 27, 209, 2009).", "limits": "There is no silicon channel, gate metal or fixed charge, and the layer was put at the interface by hand. The potentials have no explicit long-range electrostatics. PET-MAD's energies favour large dipoles more than r²SCAN's do, so it probably exaggerates differences between layers. The slab's free faces can set its gap. The melt's height is fixed by an assumed volume for each oxide, which the added thickness mostly repeats.", "note": "This is one small glass. Its step scatters from glass to glass by 0.6 to 1.2 V, depending on the layer, so only the mean of many is a prediction. A state's shares are as our DFT code divides it among the atoms, and another division would give other shares.", "caution": "Some of these results are doubtful; see the notes after them.", "zero_of_the_shifts": "The blank only adds HfO₂ to HfO₂, which should shift nothing, yet its vacuum step lies 0.26 ± 0.05 V from that of the stack with no layer, for an unknown cause. So the zero of these shifts is unsure by about that much, and those from the blank were mostly more negative than the measured ones.", "threshold_shift_of_all_cells_V": {"mean": -0.403, "standard_error": 0.076, "cells": 128, "mean_from_the_stack_with_no_layer": -0.138}, "r2SCAN": {"vacuum_step_hafnia_less_silica_eV": -2.333, "slab_gap_eV": 3.424, "highest_filled_state_shares": {"Si": 0.03, "O": 0.95, "Hf": 0.0, "Dy": 0.01, "La": 0.0}, "lowest_empty_state_shares": {"Si": 0.0, "O": 0.39, "Hf": 0.61, "Dy": 0.0, "La": 0.0}, "threshold_shift_V": 0.492, "largest_force_left_eV_per_angstrom": 0.111, "dopants": {"Dy": {"effective_coordination_number": 5.09, "oxygen_bond_angstrom": 2.256, "share_of_its_oxygens_on_Si": 0.65, "share_of_its_oxygens_on_Hf": 0.38}, "La": {"effective_coordination_number": 5.94, "oxygen_bond_angstrom": 2.423, "share_of_its_oxygens_on_Si": 0.45, "share_of_its_oxygens_on_Hf": 0.36}}, "Si_O_Si_bridges": 41, "oxygens_on_one_Si": 15, "O_O_bonds": 0}, "structure_from_the_learned_potentials": {"cell_angstrom": [10.5, 10.5, 29.0], "elements": "Si O O O O Si Si O O O Si O Si O O Si Si O Si Si O O O O O O O Si O O Si O O O O O O O Si O Si Si O O Si O Si O O O O Si O O O O Si O O O Si O O Si O O Si O O Si Si Si O O O O Hf O O Hf Hf O O O O O Hf O O O O O Hf O O O Hf O O O O O O Hf O O Hf Hf Hf O O O O O Hf O O Hf Hf Hf O O Hf O O Hf O O O O Hf Hf O O Hf O Hf O Hf Hf O Hf Hf O Dy O O La La Dy O O Dy Dy O O O Dy O Dy O O O O", "tags": "11111010010010001101010101001101001111001001101010010010000111100101101111211121121112111212112221221111212212122111111222222121212211222212222211111111111111111111", "positions_angstrom": [[7.86, 2.226, 14.466], [2.527, 7.502, 14.181], [3.82, 6.429, 9.665], [4.632, 7.44, 12.026], [9.614, 6.0, 10.635], [1.683, 9.349, 5.76], [9.134, 6.931, 9.396], [3.358, 4.165, 8.355], [4.925, 0.256, 5.517], [0.056, 7.849, 14.319], [9.61, 0.079, 5.944], [5.833, 0.377, 7.984], [6.561, 4.781, 10.955], [0.012, 7.313, 8.636], [5.95, 8.423, 5.188], [5.747, 9.278, 8.254], [7.595, 2.486, 9.733], [5.166, 4.292, 11.563], [7.364, 8.308, 6.032], [6.388, 10.492, 12.96], [2.105, 6.207, 7.603], [2.284, 4.773, 15.26], [8.967, 1.576, 5.766], [1.266, 8.975, 12.062], [4.511, 8.769, 7.308], [5.385, 8.63, 9.688], [7.072, 8.589, 7.615], [4.584, 9.181, 5.714], [6.462, 1.677, 10.493], [1.062, 10.403, 9.659], [1.116, 0.447, 8.065], [1.078, 1.063, 12.154], [8.209, 4.13, 6.456], [3.106, 8.949, 5.036], [3.539, 10.064, 16.644], [2.927, 3.219, 12.779], [7.022, 4.028, 9.613], [6.818, 9.604, 11.669], [8.014, 2.541, 6.688], [8.266, 6.064, 8.356], [7.836, 0.511, 17.058], [0.682, 6.831, 7.231], [0.907, 7.991, 6.153], [7.64, 0.951, 13.289], [8.341, 8.999, 11.461], [1.533, 2.036, 8.05], [0.662, 10.312, 11.258], [8.243, 2.182, 8.26], [1.564, 5.128, 10.056], [2.145, 10.183, 7.071], [6.48, 2.259, 6.28], [1.275, 7.831, 13.219], [10.131, 0.107, 7.501], [10.202, 5.732, 6.575], [8.424, 8.14, 12.84], [7.892, 6.78, 5.863], [8.597, 5.654, 6.806], [3.987, 2.076, 7.09], [8.492, 9.428, 5.624], [8.417, 8.204, 10.06], [0.501, 5.464, 11.216], [6.419, 6.374, 10.623], [8.937, 2.589, 10.706], [5.31, 1.259, 6.721], [0.48, 10.253, 5.065], [3.473, 1.903, 9.664], [3.064, 2.584, 8.288], [1.203, 6.421, 12.303], [7.766, 4.521, 12.099], [2.675, 5.5, 8.923], [5.004, 7.248, 10.468], [9.031, 3.477, 12.029], [7.423, 0.132, 20.298], [6.299, 0.825, 17.51], [2.052, 9.317, 22.15], [5.694, 6.22, 18.174], [5.693, 1.007, 19.657], [9.985, 5.306, 17.4], [9.051, 9.317, 22.148], [3.382, 9.121, 18.453], [2.201, 6.244, 19.633], [3.803, 8.991, 23.963], [8.35, 3.544, 15.514], [2.994, 1.895, 15.49], [2.061, 7.649, 18.098], [2.048, 1.344, 21.948], [1.684, 0.75, 16.594], [8.344, 7.248, 18.722], [9.624, 3.395, 19.269], [5.551, 4.065, 22.148], [4.434, 2.545, 19.488], [9.052, 4.069, 22.152], [5.388, 7.051, 19.96], [6.977, 2.584, 19.787], [3.801, 1.298, 23.903], [0.3, 6.55, 23.913], [3.803, 10.43, 22.432], [7.554, 4.344, 17.915], [7.302, 6.549, 23.908], [2.053, 4.069, 22.147], [0.346, 5.652, 20.219], [0.478, 10.422, 15.345], [3.781, 0.051, 20.109], [5.767, 4.104, 19.051], [0.304, 3.739, 23.962], [6.262, 2.578, 14.736], [5.551, 7.844, 23.538], [0.301, 10.432, 22.433], [7.027, 7.782, 17.441], [7.3, 3.739, 23.964], [2.028, 2.306, 18.124], [0.301, 8.992, 23.962], [9.049, 1.345, 21.952], [4.938, 0.682, 13.021], [2.871, 3.669, 16.803], [4.842, 3.822, 17.13], [0.568, 2.619, 16.107], [8.892, 1.668, 19.952], [9.52, 3.394, 17.125], [9.051, 7.845, 23.539], [9.053, 6.596, 21.954], [3.803, 6.549, 23.91], [5.551, 2.593, 23.538], [5.549, 1.344, 21.952], [0.301, 1.299, 23.905], [2.112, 1.294, 19.794], [7.3, 8.99, 23.963], [9.526, 10.096, 11.44], [5.549, 6.592, 21.955], [3.569, 7.811, 20.081], [9.052, 2.594, 23.538], [2.051, 7.846, 23.542], [0.246, 0.768, 20.309], [8.951, 1.279, 17.94], [0.302, 5.184, 22.439], [5.552, 9.315, 22.146], [3.802, 5.182, 22.437], [7.302, 1.298, 23.909], [8.976, 5.451, 19.294], [7.302, 5.181, 22.436], [2.05, 6.596, 21.958], [2.052, 2.594, 23.534], [7.303, 10.432, 22.435], [3.801, 3.74, 23.962], [6.368, 7.42, 13.532], [7.065, 5.361, 20.304], [6.297, 9.523, 14.329], [1.203, 6.619, 16.139], [3.515, 5.401, 13.096], [9.133, 9.509, 14.609], [2.278, 5.093, 18.028], [8.11, 9.43, 16.832], [1.21, 2.491, 13.696], [4.469, 2.206, 11.427], [1.741, 10.308, 18.469], [7.233, 6.953, 15.692], [9.169, 2.712, 13.456], [4.917, 0.842, 15.338], [5.412, 5.658, 14.26], [6.476, 4.69, 15.859], [4.09, 5.34, 20.194], [5.537, 8.765, 18.645], [0.058, 4.137, 12.072], [8.266, 1.025, 15.572]]}, "structure_after_r2SCAN": {"cell_angstrom": [10.5, 10.5, 29.0], "elements": "Si O O O O Si Si O O O Si O Si O O Si Si O Si Si O O O O O O O Si O O Si O O O O O O O Si O Si Si O O Si O Si O O O O Si O O O O Si O O O Si O O Si O O Si O O Si Si Si O O O O Hf O O Hf Hf O O O O O Hf O O O O O Hf O O O Hf O O O O O O Hf O O Hf Hf Hf O O O O O Hf O O Hf Hf Hf O O Hf O O Hf O O O O Hf Hf O O Hf O Hf O Hf Hf O Hf Hf O Dy O O La La Dy O O Dy Dy O O O Dy O Dy O O O O", "tags": "11111010010010001101010101001101001111001001101010010010000111100101101111211121121112111212112221221111212212122111111222222121212211222212222211111111111111111111", "positions_angstrom": [[7.985, 2.302, 14.304], [2.634, 7.577, 14.083], [3.833, 6.407, 9.693], [4.669, 7.518, 11.996], [9.6, 6.075, 10.645], [1.683, 9.349, 5.76], [9.127, 6.961, 9.37], [3.358, 4.165, 8.355], [4.925, 0.256, 5.517], [0.167, 7.939, 14.247], [9.61, 0.079, 5.944], [5.833, 0.377, 7.984], [6.626, 4.825, 10.94], [0.012, 7.313, 8.636], [5.95, 8.423, 5.188], [5.747, 9.278, 8.254], [7.648, 2.542, 9.721], [5.23, 4.328, 11.516], [7.364, 8.308, 6.032], [6.46, 10.534, 12.852], [2.105, 6.207, 7.603], [2.362, 4.82, 15.085], [8.967, 1.576, 5.766], [1.369, 9.1, 12.038], [4.511, 8.769, 7.308], [5.379, 8.643, 9.681], [7.072, 8.589, 7.615], [4.584, 9.181, 5.714], [6.544, 1.737, 10.519], [1.101, 10.395, 9.631], [1.116, 0.447, 8.065], [1.138, 1.176, 12.064], [8.209, 4.13, 6.456], [3.106, 8.949, 5.036], [3.741, 10.133, 16.462], [3.002, 3.295, 12.651], [7.07, 4.08, 9.59], [6.89, 9.636, 11.577], [8.014, 2.541, 6.688], [8.266, 6.064, 8.356], [8.067, 0.564, 16.867], [0.682, 6.831, 7.231], [0.907, 7.991, 6.153], [7.705, 0.998, 13.174], [8.417, 9.054, 11.373], [1.533, 2.036, 8.05], [0.73, 10.398, 11.221], [8.243, 2.182, 8.26], [1.541, 5.152, 10.022], [2.145, 10.183, 7.071], [6.48, 2.259, 6.28], [1.376, 7.927, 13.145], [10.131, 0.107, 7.501], [10.202, 5.732, 6.575], [8.53, 8.169, 12.723], [7.892, 6.78, 5.863], [8.597, 5.654, 6.806], [3.987, 2.076, 7.09], [8.492, 9.428, 5.624], [8.458, 8.29, 9.965], [0.518, 5.568, 11.181], [6.466, 6.428, 10.64], [9.038, 2.699, 10.613], [5.31, 1.259, 6.721], [0.48, 10.253, 5.065], [3.495, 1.873, 9.642], [3.064, 2.584, 8.288], [1.27, 6.553, 12.198], [7.829, 4.548, 12.08], [2.675, 5.5, 8.923], [5.019, 7.266, 10.452], [9.128, 3.548, 11.954], [7.716, 0.224, 20.098], [6.542, 0.89, 17.336], [2.363, 9.447, 21.933], [5.956, 6.284, 17.94], [5.981, 1.092, 19.457], [10.215, 5.356, 17.202], [9.362, 9.447, 21.931], [3.635, 9.216, 18.276], [2.491, 6.35, 19.431], [4.114, 9.12, 23.746], [8.514, 3.651, 15.299], [3.168, 1.984, 15.328], [2.274, 7.77, 17.953], [2.359, 1.474, 21.731], [1.871, 0.832, 16.42], [8.602, 7.314, 18.455], [9.859, 3.485, 19.055], [5.862, 4.195, 21.931], [4.676, 2.611, 19.306], [9.363, 4.198, 21.935], [5.699, 7.14, 19.724], [7.242, 2.666, 19.581], [4.112, 1.428, 23.686], [0.612, 6.68, 23.696], [4.114, 10.559, 22.215], [7.783, 4.403, 17.718], [7.613, 6.678, 23.691], [2.364, 4.198, 21.93], [0.631, 5.743, 20.014], [0.66, 10.511, 15.179], [4.083, 0.136, 19.919], [6.017, 4.179, 18.855], [0.615, 3.869, 23.745], [6.405, 2.683, 14.591], [5.862, 7.974, 23.321], [0.612, 10.561, 22.216], [7.271, 7.842, 17.188], [7.611, 3.869, 23.747], [2.26, 2.421, 17.927], [0.612, 9.122, 23.744], [9.36, 1.475, 21.735], [5.01, 0.718, 12.946], [3.074, 3.761, 16.605], [5.043, 3.882, 16.962], [0.725, 2.657, 15.952], [9.19, 1.75, 19.733], [9.676, 3.466, 16.909], [9.362, 7.975, 23.322], [9.364, 6.726, 21.737], [4.114, 6.678, 23.693], [5.862, 2.723, 23.321], [5.86, 1.474, 21.735], [0.612, 1.428, 23.688], [2.432, 1.421, 19.584], [7.611, 9.12, 23.746], [9.597, 10.159, 11.44], [5.86, 6.722, 21.738], [3.88, 7.892, 19.872], [9.363, 2.723, 23.321], [2.362, 7.976, 23.325], [0.553, 0.891, 20.115], [9.196, 1.318, 17.746], [0.613, 5.313, 22.222], [5.864, 9.445, 21.929], [4.114, 5.312, 22.22], [7.613, 1.427, 23.692], [9.255, 5.536, 19.081], [7.613, 5.31, 22.22], [2.361, 6.726, 21.74], [2.363, 2.723, 23.317], [7.614, 10.561, 22.218], [4.112, 3.869, 23.745], [6.474, 7.48, 13.395], [7.349, 5.47, 20.09], [6.406, 9.571, 14.224], [1.372, 6.718, 16.007], [3.591, 5.469, 12.976], [9.291, 9.637, 14.377], [2.551, 5.211, 17.834], [8.353, 9.496, 16.586], [1.298, 2.599, 13.606], [4.511, 2.254, 11.38], [2.022, 10.426, 18.314], [7.444, 6.986, 15.467], [9.306, 2.683, 13.309], [5.087, 0.934, 15.213], [5.474, 5.753, 14.168], [6.637, 4.779, 15.676], [4.399, 5.43, 19.988], [5.804, 8.832, 18.405], [0.118, 4.26, 12.071], [8.46, 1.138, 15.406]]}, "notes_on_the_results": {"known_limit": "Where our DFT code holds a lanthanide's 4f shell in the core, it uses pslibrary's PAW files with an added f projector. That projector was set by agreement with VASP, so a repeat in VASP isn't wholly independent. "}, "run_times": ["melt and quench of 2 cells with the learned potential PET-MAD, 64 runs (164 atoms): 2,496 to 7,906 s each on 4 vCPUs (AMD EPYC, Intel Xeon).", "r²SCAN relaxation in our DFT code, 128 runs (164 atoms): 144 to 1,318 s each on 16 vCPUs (AMD EPYC, Intel Xeon).", "HSE06 single point in our DFT code, 4 runs (164 atoms): 440 to 667 s each on 16 vCPUs (AMD EPYC)."]}